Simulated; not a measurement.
{"formula": "Pt3In7", "space_group": "Im-3m", "property": "phonon spectrum", "method": {"name": "harmonic phonons by finite displacements in r²SCAN", "program": "The DFT code for the forces and phonopy 4.13 for the interpolation, with our own scripts for the force constants and sums", "known_error": "In our tests on crystals that r²SCAN makes metals without moments, the entropy at 298 K was typically 2% from the measured one and at worst 13% too low (13 crystals), the highest optical frequency at Γ, without any longitudinal shift, typically 4% and at worst 14% (14), and the zone's boundary wasn't tested."}, "notes": ["The force constants are from frozen waves at 3 distinct wavevectors, on a superlattice that is at least 16 Å across.", "The electrons are smeared by 0.15 eV, which weakens any anomaly that comes from the Fermi surface.", "The sums over the modes are given whether or not the crystal survives to each temperature, and leave out anharmonicity, thermal expansion and the electrons' part.", "The k-points can move a metal's low modes far: in our tests a denser mesh raised one by half in one metal, and made a large imaginary one real in another.", "An instability that the Fermi surface causes between the calculated wavevectors could be missed, as could a weak one to a uniform strain.", "The Debye temperature is that of a Debye spectrum with the same mean frequency, and can lie far from the usual one, which rests on the sound waves.", "The dispersion's lines are in the reciprocal axes of the conventional cell, and run from Γ up to the wave that doubles the primitive cell. A point with * is interpolated, which is least sure for the lowest branches, and can make a real mode imaginary.", "The values leave out spin–orbit coupling."], "values": {"has_imaginary_modes": false, "highest_frequency_cm-1": 197, "optical_frequencies_at_gamma_cm-1": [44, 57, 57, 57, 69, 69, 69, 71, 71, 71, 75, 75, 75, 84, 84, 84, 87, 87, 92, 92, 92, 94, 94, 94, 97, 97, 97, 99, 99, 101, 101, 101, 122, 122, 122, 124, 124, 124, 126, 135, 147, 147, 147, 149, 149, 149, 152, 152, 152, 162, 162, 174, 174, 174, 175, 185, 185], "frequencies_at_zone_boundary_cm-1": {"N": [44, 44, 46, 48, 55, 55, 55, 59, 62, 63, 65, 67, 70, 70, 71, 74, 77, 77, 81, 81, 82, 84, 86, 87, 87, 92, 93, 95, 98, 98, 102, 105, 105, 108, 108, 112, 115, 118, 120, 125, 131, 136, 136, 136, 143, 147, 148, 149, 151, 155, 156, 159, 160, 163, 163, 167, 174, 174, 186, 190], "H": [51, 51, 51, 52, 52, 52, 54, 54, 54, 55, 55, 55, 65, 65, 65, 75, 75, 75, 85, 85, 85, 88, 88, 90, 92, 92, 92, 92, 92, 94, 94, 94, 106, 106, 106, 122, 129, 129, 129, 130, 130, 130, 130, 140, 140, 140, 143, 143, 143, 157, 157, 161, 161, 161, 167, 167, 174, 174, 174, 197]}, "dispersion_cm-1": {"(ζ, 0, 0)": {"ζ = 0": [0, 0, 0, 44, 57, 57, 57, 69, 69, 69, 71, 71, 71, 75, 75, 75, 84, 84, 84, 87, 87, 92, 92, 92, 94, 94, 94, 97, 97, 97, 99, 99, 101, 101, 101, 122, 122, 122, 124, 124, 124, 126, 135, 147, 147, 147, 149, 149, 149, 152, 152, 152, 162, 162, 174, 174, 174, 175, 185, 185], "ζ = 1/2*": [32, 32, 50, 54, 57, 57, 59, 59, 62, 63, 63, 64, 64, 67, 72, 72, 79, 79, 79, 81, 82, 82, 89, 93, 93, 93, 93, 94, 95, 96, 102, 102, 104, 105, 105, 120, 120, 121, 125, 125, 125, 127, 139, 142, 142, 145, 146, 150, 150, 152, 157, 157, 162, 163, 165, 170, 174, 174, 182, 192], "ζ = 1": [51, 51, 51, 52, 52, 52, 54, 54, 54, 55, 55, 55, 65, 65, 65, 75, 75, 75, 85, 85, 85, 88, 88, 90, 92, 92, 92, 92, 92, 94, 94, 94, 106, 106, 106, 122, 129, 129, 129, 130, 130, 130, 130, 140, 140, 140, 143, 143, 143, 157, 157, 161, 161, 161, 167, 167, 174, 174, 174, 197]}, "(ζ, ζ, 0)": {"ζ = 0": [0, 0, 0, 44, 57, 57, 57, 69, 69, 69, 71, 71, 71, 75, 75, 75, 84, 84, 84, 87, 87, 92, 92, 92, 94, 94, 94, 97, 97, 97, 99, 99, 101, 101, 101, 122, 122, 122, 124, 124, 124, 126, 135, 147, 147, 147, 149, 149, 149, 152, 152, 152, 162, 162, 174, 174, 174, 175, 185, 185], "ζ = 1/4*": [23, 26, 45, 47, 56, 56, 57, 62, 63, 65, 66, 67, 73, 73, 75, 75, 77, 78, 82, 83, 84, 88, 89, 89, 92, 95, 97, 97, 98, 98, 100, 102, 103, 105, 106, 115, 120, 121, 122, 124, 126, 127, 138, 142, 143, 148, 149, 150, 152, 153, 153, 155, 161, 162, 169, 172, 174, 174, 185, 188], "ζ = 1/2": [44, 44, 46, 48, 55, 55, 55, 59, 62, 63, 65, 67, 70, 70, 71, 74, 77, 77, 81, 81, 82, 84, 86, 87, 87, 92, 93, 95, 98, 98, 102, 105, 105, 108, 108, 112, 115, 118, 120, 125, 131, 136, 136, 136, 143, 147, 148, 149, 151, 155, 156, 159, 160, 163, 163, 167, 174, 174, 186, 190]}, "(ζ, ζ, ζ)": {"ζ = 0": [0, 0, 0, 44, 57, 57, 57, 69, 69, 69, 71, 71, 71, 75, 75, 75, 84, 84, 84, 87, 87, 92, 92, 92, 94, 94, 94, 97, 97, 97, 99, 99, 101, 101, 101, 122, 122, 122, 124, 124, 124, 126, 135, 147, 147, 147, 149, 149, 149, 152, 152, 152, 162, 162, 174, 174, 174, 175, 185, 185], "ζ = 1/2*": [48, 48, 48, 49, 49, 53, 55, 55, 55, 70, 70, 70, 70, 70, 70, 72, 76, 76, 84, 84, 84, 87, 87, 87, 89, 89, 95, 95, 95, 95, 104, 104, 107, 107, 107, 114, 115, 115, 115, 125, 125, 125, 142, 142, 142, 150, 150, 150, 156, 160, 160, 160, 161, 161, 161, 162, 162, 185, 185, 185], "ζ = 1": [51, 51, 51, 52, 52, 52, 54, 54, 54, 55, 55, 55, 65, 65, 65, 75, 75, 75, 85, 85, 85, 88, 88, 90, 92, 92, 92, 92, 92, 94, 94, 94, 106, 106, 106, 122, 129, 129, 129, 130, 130, 130, 130, 140, 140, 140, 143, 143, 143, 157, 157, 161, 161, 161, 167, 167, 174, 174, 174, 197]}}, "density_of_states": {"bin_width_cm-1": 10, "percent_of_modes": [0, 0, 1, 1, 3, 9, 8, 9, 10, 10, 8, 4, 7, 4, 8, 7, 7, 3, 2, 1]}, "mean_frequency_cm-1": 107, "mean_frequency_by_element_cm-1": {"Pt": 100, "In": 110}, "debye_temperature_of_the_mean_frequency_K": 205, "widest_gap_cm-1": 0, "zero_point_energy_meV_per_atom": 19.9, "vibrational_free_energy_meV_per_atom": {"50 K": 19, "100 K": 12, "200 K": -16, "298 K": -56, "600 K": -224, "1000 K": -505}, "vibrational_entropy_J_per_K_mol_atoms": {"50 K": 7.2, "100 K": 18.8, "200 K": 34.2, "298 K": 43.8, "600 K": 61.0, "1000 K": 73.7}, "isochoric_heat_capacity_J_per_K_mol_atoms": {"50 K": 12.6, "100 K": 20.3, "200 K": 23.6, "298 K": 24.3, "600 K": 24.8, "1000 K": 24.9}, "isochoric_specific_heat_at_298_K_J_per_g_K": 0.175, "mean_on_site_force_constant_N_per_m": {"Pt": 130, "In": 93}, "rms_displacement_along_one_axis_at_298_K_Å": {"Pt": 0.08, "In": 0.097}, "rms_displacement_along_one_axis_at_0_K_Å": {"Pt": 0.032, "In": 0.04}}, "structure": {"cell": {"a": 9.506}, "sites": [["Pt", "12e", 0.3455, 0, 0], ["In", "12d", 0.25, 0, 0.5], ["In", "16f", 0.1626, 0.1626, 0.1626]], "relaxed_in": "r²SCAN", "starting_structure": "a measured one from the Crystallography Open Database"}, "ground_state": {"method": "r²SCAN", "program": "dft", "energy_above_hull_meV_per_atom": 14, "magnetic_order": "none"}, "notes_on_the_results": {"notes": ["The zone's boundary is listed only where a wave doubles the cell. The softest mode there has 62% of its kinetic energy on In and 38% on Pt, and moves the atoms mostly across the wavevector. In moves furthest.", "The spectrum has no gap wider than 6 cm⁻¹."]}, "run_times": {"this_property": ["r²SCAN single point (20 atoms, 6×6×6 k-mesh): 24 s on 4 vCPUs (AMD EPYC).", "r²SCAN single point, 17 runs: from 55 s (20 atoms, 6×6×6 k-mesh) to 2.6 min (40 atoms, 108 k-points) on 16 vCPUs (AMD EPYC), summing to 34 min.", "phonopy, phonon spectrum and thermal properties from given force constants (20 atoms): 1 s on 4 vCPUs (AMD EPYC).", "phonopy, phonon density of states from given force constants (20 atoms): 2 s on 4 vCPUs (AMD EPYC).", "phonopy, phonon dispersion from given force constants (20 atoms): 2 s on 4 vCPUs (AMD EPYC).", "Together these used 9.0 vCPU-hours."]}}